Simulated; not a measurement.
{"formula": "Sc2CoGe2", "space_group": "C2/m", "property": "plasma frequency and Fermi velocity", "method": {"name": "r²SCAN", "program": "The DFT code and BoltzTraP2 26.3.1", "known_error": "In our tests on 28 metals, its plasma frequencies missed the measured ones by 13% in the median and were mostly too high, most of all in the magnets Fe and FeSn, at 1.7 and 2.6 times the measured."}, "notes": ["BoltzTraP2 interpolated the bands from 3946 irreducible k-points. The sums over the Fermi surface are at 300 K, without spin–orbit coupling. The plasma frequency is Drude's, unscreened. All electrons are taken to have one mean free path λ, which isn't calculated. Correlations that make electrons heavier are left out.", "These are the figures of the magnetic order that is given, and can change much with that order.", "The remaining notes are on the crystal's structure and ground state.", "r²SCAN puts the magnetic metals Cr, Fe and Co too low in energy beside many of their compounds, so one that has been made can seem unstable, most of all where that element is among its competing phases.", "r²SCAN can give a metal moments that are too large, or that the real one lacks, and can choose the wrong order."], "structure": {"cell": {"a": 9.941, "b": 4.045, "c": 9.596, "beta": 118.3}, "sites": [["Sc", "4i", 0.0066, 0, 0.333], ["Sc", "4i", 0.1815, 0, 0.1046], ["Co", "4i", 0.2756, 0, 0.6312], ["Ge", "4i", 0.3514, 0, 0.4261], ["Ge", "4i", 0.4808, 0, 0.1257]], "relaxed_in": "r²SCAN", "starting_structure": "a calculated one from the Materials Project"}, "values": {"plasma_frequency_eV": 1.83, "rms_fermi_velocity_1e5_m_per_s": 1.9, "resistivity_times_mean_free_path_1e-16_ohm_m2": 31.0, "lowest_plasma_frequency_eV": 1.35, "highest_plasma_frequency_eV": 2.12, "resistivity_times_mean_free_path_along_best_axis_1e-16_ohm_m2": 22.0, "resistivity_times_mean_free_path_along_worst_axis_1e-16_ohm_m2": 53.7}, "ground_state": {"method": "r²SCAN", "program": "dft", "energy_above_hull_meV_per_atom": 12, "magnetic_order": "antiferromagnetic"}, "notes_on_the_results": {"notes": ["The plasma frequency is 2.12 eV along b, 1.94 at 6° from a and 1.35 at 6° from the normal to the ab plane, with a root mean square of 1.83. On their own k-mesh, these sums have 0.60 states per eV and atom at the Fermi level.", "The resistivity times λ is 22.0 × 10⁻¹⁶ Ω m² along b, 30.7 at 11° from a and 53.7 at 11° from the normal to the ab plane, with a harmonic mean of 31.0."]}, "run_times": {"this_property": ["r²SCAN single point with band energies, 18 runs (20 atoms, 375 k-points, spin-polarised): from 79 s (bands at 69 k-points) to 2.6 min (bands at 493 k-points) on 16 vCPUs (AMD EPYC), summing to 36 min.", "BoltzTraP2, band interpolation and Boltzmann transport, 4 runs (20 atoms, 22 bands): from 4 s (69 irreducible k-points) to 14 s (1,326 irreducible k-points) on 4 vCPUs (AMD EPYC), summing to 28 s.", "BoltzTraP2, band interpolation and Boltzmann transport (20 atoms, 22 bands, 3,946 irreducible k-points): 44 s on 32 vCPUs (AMD EPYC).", "Together these used 10 vCPU-hours."]}}